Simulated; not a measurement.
{"formula": "Co2Ni5Pd", "space_group": "Pbam", "property": "plasma frequency and Fermi velocity", "method": {"name": "r²SCAN", "program": "The DFT code and BoltzTraP2 26.3.1", "known_error": "In our tests on 28 metals, its plasma frequencies missed the measured ones by 13% in the median and were mostly too high, most of all in the magnets Fe and FeSn, at 1.7 and 2.6 times the measured."}, "notes": ["BoltzTraP2 interpolated the bands from 3458 irreducible k-points. The sums over the Fermi surface are at 300 K, without spin–orbit coupling. The plasma frequency is Drude's, unscreened. All electrons are taken to have one mean free path λ, which isn't calculated. Correlations that make electrons heavier are left out.", "These are the figures of the magnetic order that is given, and can change much with that order.", "The remaining notes are on the crystal's structure and ground state.", "r²SCAN puts the magnetic metals Cr, Fe and Co too low in energy beside many of their compounds, so one that has been made can seem unstable, most of all where that element is among its competing phases.", "r²SCAN can give a metal moments that are too large, or that the real one lacks, and can choose the wrong order."], "values": {"plasma_frequency_eV": 5.98, "rms_fermi_velocity_1e5_m_per_s": 3.44, "resistivity_times_mean_free_path_1e-16_ohm_m2": 6.99, "lowest_plasma_frequency_eV": 5.75, "highest_plasma_frequency_eV": 6.14, "resistivity_times_mean_free_path_along_best_axis_1e-16_ohm_m2": 6.54, "resistivity_times_mean_free_path_along_worst_axis_1e-16_ohm_m2": 7.26, "spin_polarisation_of_current_percent": 57}, "structure": {"cell": {"a": 5.053, "b": 10.08, "c": 3.546}, "sites": [["Co", "4g", 0.2409, 0.1294, 0], ["Ni", "2b", 0, 0, 0.5], ["Ni", "4g", 0.2435, 0.8707, 0], ["Ni", "4h", -0.0011, 0.2458, 0.5], ["Pd", "2d", 0, 0.5, 0.5]], "relaxed_in": "r²SCAN", "starting_structure": "a calculated one from the Alexandria database"}, "ground_state": {"method": "r²SCAN", "program": "dft", "energy_above_hull_meV_per_atom": 57, "magnetic_order": "ferromagnetic"}, "notes_on_the_results": {"notes": ["The plasma frequency is 6.14 eV along a, 6.03 along b and 5.75 along c, with a root mean square of 5.98.", "The resistivity times λ is 6.54 × 10⁻¹⁶ Ω m² along a, 7.20 along c and 7.26 along b, with a harmonic mean of 6.99.", "The mean plasma frequency is 5.30 eV for the majority spin and 2.76 eV for the minority spin, which add in squares. In these sums the two spins have 0.14 and 1.17 states per eV and atom, with root-mean-square velocities of 9.34 and 1.68 × 10⁵ m/s. With one relaxation time, the current's spin polarisation is 57%, in favour of the majority spin."]}, "run_times": {"this_property": ["r²SCAN single point with band energies, 34 runs (16 atoms, 512 k-points, spin-polarised): from 43 s (bands at 160 k-points) to 2.9 min (bands at 231 k-points) on 16 vCPUs, summing to 59 min.", "BoltzTraP2, band interpolation and Boltzmann transport, 4 runs (16 atoms): from 37 s (30 bands, 204 irreducible k-points) to 56 s (31 bands, 512 irreducible k-points) on 4 vCPUs (AMD EPYC), summing to 3.1 min.", "BoltzTraP2, band interpolation and Boltzmann transport (16 atoms, 33 bands, 3,458 irreducible k-points): 96 s on 32 vCPUs (AMD EPYC).", "Together these used 17 vCPU-hours."]}}